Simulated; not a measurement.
{"formula": "C17H12Cl5N4Re", "space_group": "P-1", "property": "relaxed structure and formation energy", "method": {"name": "r²SCAN+rVV10", "program": "dft", "known_error": "On molecular and organic crystals with hydrogen in our tests, none with a Hubbard U, it put 14 formation energies 0.1 eV per atom below their measured enthalpies, and made volumes 5% too small, on average. Its competing phases and elements may have used any of our builds. Put on one zero, their energies agreed within 0.13 meV per atom in nine of ten, but about one magnetic run in fifty ended in another state."}, "notes": ["The values with spin–orbit coupling rest on a further run, with no atom moved. All the others leave it out.", "The hull is built from a list of measured and predicted phases of these elements, in the same method. Most of those were relaxed by a learned potential and then loosely by DFT, which in a few left the potential's cell as it was.", "In our tests the cohesive energies of 22 transition metals missed by 0.4 eV per atom on average, and a compound carries its elements' errors in proportion.", "The formation energy leaves out zero-point energy, which matters with so much hydrogen.", "The cohesive energy is relative to free atoms, and not to free molecules.", "An organic compound can lie far above the hull and still keep, since its bonds change only over high barriers.", "The groups are judged by their atoms' distances, and leave out bonds to metals.", "A label such as C1 counts that element's sites, in the structure's order.", "The formation energy is relative to hcp Re, graphite, N₂ molecules, H₂ molecules and Cl₂ molecules.", "Our list of phases has no other structure of this formula, so none was compared."], "caution": "Some of these results are doubtful; see the notes after them.", "structure": {"cell": {"a": 9.565, "b": 10.708, "c": 11.148, "alpha": 64.75, "beta": 71.3, "gamma": 86.86}, "sites": [["Re", "2i", 0.2245, 0.3489, 0.2588], ["C", "2i", 0.0132, 0.8803, 0.6885], ["C", "2i", 0.0326, 0.731, 0.1636], ["C", "2i", 0.0591, 0.65, 0.7966], ["C", "2i", 0.069, 0.8699, 0.1221], ["C", "2i", 0.1455, 0.9256, 0.6884], ["C", "2i", 0.1435, 0.6475, 0.1362], ["C", "2i", 0.1919, 0.6895, 0.804], ["C", "2i", 0.2163, 0.9248, 0.0508], ["C", "2i", 0.236, 0.8287, 0.7479], ["C", "2i", 0.2725, 0.6068, 0.3924], ["C", "2i", 0.2902, 0.7037, 0.063], ["C", "2i", 0.3178, 0.6995, 0.4318], ["C", "2i", 0.3272, 0.8431, 0.0195], ["C", "2i", 0.3785, 0.5377, 0.3286], ["C", "2i", 0.4262, 0.3481, 0.6514], ["C", "2i", 0.4682, 0.7216, 0.4089], ["C", "2i", 0.4704, 0.4401, 0.6919], ["N", "2i", 0.0183, 0.5142, 0.8404], ["N", "2i", 0.0311, 0.2556, 0.2573], ["N", "2i", 0.1034, 0.504, 0.1811], ["N", "2i", 0.3344, 0.4518, 0.2843], ["H", "2i", -0.0156, 0.9352, 0.1456], ["H", "2i", 0.0611, 0.0479, 0.3548], ["H", "2i", 0.0809, 0.3143, 0.7809], ["H", "2i", 0.1763, 0.036, 0.6411], ["H", "2i", 0.1563, 0.5883, 0.4087], ["H", "2i", 0.2557, 0.609, 0.8535], ["H", "2i", 0.2373, 0.755, 0.4785], ["H", "2i", 0.3402, 0.8623, 0.749], ["H", "2i", 0.3109, 0.3302, 0.6643], ["H", "2i", 0.3758, 0.6406, 0.0363], ["H", "2i", 0.3904, 0.4951, 0.7391], ["H", "2i", 0.4412, 0.8872, 0.9614], ["Cl", "2i", 0.0755, 0.2702, 0.5019], ["Cl", "2i", 0.2614, 0.0978, 0.0021], ["Cl", "2i", 0.3227, 0.1331, 0.3197], ["Cl", "2i", 0.3456, 0.3841, 0.0253], ["Cl", "2i", 0.4735, 0.1661, 0.5392]], "relaxed_in": "r²SCAN+rVV10", "before_relaxation": {"source": "a measured one from the Crystallography Open Database", "space_group": "P-1", "cell": {"a": 9.683, "b": 10.898, "c": 11.522, "alpha": 63.67, "beta": 71.24, "gamma": 86.79}, "sites": [["Re", "2i", 0.2237, 0.3512, 0.2596], ["C", "2i", 0.009, 0.8769, 0.6897], ["C", "2i", 0.0373, 0.7277, 0.1704], ["C", "2i", 0.0561, 0.6502, 0.7945], ["C", "2i", 0.075, 0.8657, 0.1287], ["C", "2i", 0.1406, 0.9218, 0.6875], ["C", "2i", 0.1436, 0.6494, 0.1347], ["C", "2i", 0.1872, 0.6904, 0.7998], ["C", "2i", 0.2176, 0.9208, 0.0534], ["C", "2i", 0.2304, 0.8279, 0.744], ["C", "2i", 0.276, 0.6066, 0.3868], ["C", "2i", 0.2875, 0.706, 0.0578], ["C", "2i", 0.3239, 0.6953, 0.4246], ["C", "2i", 0.3248, 0.8438, 0.015], ["C", "2i", 0.3791, 0.5402, 0.3232], ["C", "2i", 0.4264, 0.3493, 0.6607], ["C", "2i", 0.471, 0.7162, 0.4009], ["C", "2i", 0.4727, 0.4375, 0.6993], ["N", "2i", 0.0155, 0.513, 0.8409], ["N", "2i", 0.0331, 0.2575, 0.2571], ["N", "2i", 0.1036, 0.5041, 0.1812], ["N", "2i", 0.3302, 0.454, 0.2826], ["H", "2i", 0.0043, 0.92, 0.1515], ["H", "2i", 0.0519, 0.0588, 0.3466], ["H", "2i", 0.0589, 0.3114, 0.778], ["H", "2i", 0.1688, 0.0156, 0.648], ["H", "2i", 0.1766, 0.5908, 0.403], ["H", "2i", 0.2445, 0.6248, 0.8406], ["H", "2i", 0.2572, 0.7407, 0.466], ["H", "2i", 0.3187, 0.8573, 0.7441], ["H", "2i", 0.3273, 0.3337, 0.6756], ["H", "2i", 0.3585, 0.6518, 0.0352], ["H", "2i", 0.4049, 0.4823, 0.7406], ["H", "2i", 0.4202, 0.8838, 0.9614], ["Cl", "2i", 0.0709, 0.2749, 0.4947], ["Cl", "2i", 0.2637, 0.092, 0.0066], ["Cl", "2i", 0.3224, 0.1384, 0.3275], ["Cl", "2i", 0.3441, 0.3829, 0.0334], ["Cl", "2i", 0.47, 0.175, 0.5471]]}}, "values": {"formation_energy_eV_per_atom": -0.097, "energy_above_hull_meV_per_atom": 301, "cohesive_energy_eV_per_atom": 5.04, "band_gap_eV": 1.32, "gap_is_direct": true, "least_direct_gap_eV": 1.32, "density_g_per_cm3": 2.17, "volume_Å3_per_atom": 12.48, "magnetic_order": "none", "formation_energy_with_spin_orbit_eV_per_atom": -0.095, "band_gap_with_spin_orbit_eV": 1.3, "least_direct_gap_with_spin_orbit_eV": 1.3, "covalent_groups_of_non_metals_per_formula_unit": {"C11H8ClN3": 1, "C6H4ClN": 1}, "dimensions_of_bonding": 0, "is_polar": false, "nearest_neighbours_Å": {"C–H": 1.08, "N–N": 1.3, "C–N": 1.35, "C–C": 1.38, "C–Cl": 1.72, "Re–N": 1.73, "Re–Cl": 2.35}, "neighbours": {"Re": "3 N (1 at 1.73, 1 at 2.01 and 1 at 2.16 Å) and 3 Cl (2 at 2.35 and 1 at 2.41 Å) [ReN₃Cl₃ octahedron, uneven bonds, angles 73 to 106°]", "C1": "1 H at 1.08 Å, 1 N at 1.35 Å and 1 C at 1.38 Å (N–C–C 122°)", "C2, C4, C5, C7, C9, C10, C11, C12, C13, C15 and C17": "1 H at 1.08 Å and 2 C at 1.38 to 1.41 Å (C–C–C 119 to 120°)", "C3": "2 N at 1.36 Å and 1 C at 1.40 Å", "C6 and C14": "2 C at 1.39 to 1.41 Å and 1 N at 1.35 to 1.43 Å", "C8 and C16": "2 C at 1.39 Å (121 to 122° apart) and 1 Cl at 1.72 to 1.73 Å", "N1": "1 N at 1.30 Å and 1 C at 1.36 Å (N–N–C 112°)", "N2": "2 C at 1.35 and 1.36 Å (119° apart) and 1 Re at 2.16 Å", "N3": "1 N at 1.30 Å, 1 C at 1.43 Å (N–N–C 112°) and 1 Re at 2.01 Å", "N4": "1 C at 1.35 Å and 1 Re at 1.73 Å (C–N–Re 162°)", "H1, H2, H3, H4, H5, H6, H7, H8, H9, H10, H11 and H12": "1 C at 1.08 Å", "Cl1, Cl3 and Cl4": "1 Re at 2.35 to 2.41 Å", "Cl2 and Cl5": "1 C at 1.72 to 1.73 Å"}, "lowest_mixture_of_other_formulas": [{"formula": "C", "share_of_atoms": 0.436}, {"formula": "NH4Cl", "space_group": "P-43m", "share_of_atoms": 0.308, "formation_energy_eV_per_atom": -0.706, "structure_is_from": "the Materials Project"}, {"formula": "(NH4)2ReCl6", "space_group": "Fm-3m", "share_of_atoms": 0.218, "formation_energy_eV_per_atom": -0.813, "structure_is_from": "the Materials Project"}, {"formula": "N2", "space_group": "P4_2/mnm", "share_of_atoms": 0.021, "formation_energy_eV_per_atom": -0.047, "structure_is_from": "the Materials Project"}, {"formula": "Re3N", "space_group": "P-6m2", "share_of_atoms": 0.017, "formation_energy_eV_per_atom": -0.141, "structure_is_from": "the Materials Project"}], "energy_above_that_mixture_meV_per_atom": 301}, "measured": ["Measured at an unlisted temperature: a = 9.683 Å, b = 10.898 Å, c = 11.522 Å, α = 63.67°, β = 71.24° and γ = 86.79° (Inorganic Chemistry, 2000; COD 4300031). The relaxed volume is 5.1% smaller. In the measured cell, the relaxed fractional coordinates put every atom but H within 0.16 Å of its measured place, and every H within 0.29 Å. A measured place of H is often rough, above all where it was found with X-rays, which hardly see H and put it too near the atom that it is bonded to."], "notes_on_the_results": {"notes": ["DFT reaches this structure both by itself and after a learned potential has taken the relaxation's first steps. No distortion of lower symmetry was looked for, except any that an order of spins or orbitals brings, so the crystal may be unstable against one.", "Its volume ends 5% smaller than in the measured structure from which it began. The calculation leaves out thermal and zero-point expansion.", "The strongest bonds, judged by their lengths, form separate ReC₁₇N₄H₁₂Cl₅ groups, and the shortest contact between those is H–H at 2.14 Å. Between atoms other than H it is C–Cl at 3.31 Å.", "No moments survive from a start with parallel spins.", "The band gap is direct, at the zone-boundary point k = (0, 0.5, 0.5). The valence bands are as high at the zone-boundary point k = (0.5, 0.5, 0.5), to within 0.01 eV. Here k is in the reciprocal axes of the conventional cell.", "In our tests on crystals of molecules, so narrow a gap in r²SCAN+rVV10 was typically 25 to 40% narrower than HSE06's."]}, "run_times": {"relaxation_and_ground_state": ["The learned potential PET-MAD, first guess at the structure, which DFT may not use (78 atoms): 67 s on 4 vCPUs (AMD EPYC).", "r²SCAN+rVV10 single point, 3 runs (78 atoms): from 13 s to 40 s (both of those: 12 k-points, spin-polarised) on 16 vCPUs, summing to 69 s.", "r²SCAN+rVV10 relaxation, 3 runs (78 atoms): from 41 s (8 k-points, 11 steps) to 87 s (12 k-points, 16 steps) on 16 vCPUs (Intel Xeon), summing to 2.9 min.", "r²SCAN+rVV10 single point with band energies, 2 runs (78 atoms, 12 k-points): 26 s (bands at 16 k-points) and 44 s (bands at 37 k-points) on 16 vCPUs (Intel Xeon).", "r²SCAN+rVV10+SOC single point with band energies (78 atoms, 8 k-points, bands at 13 k-points): 71 s on 16 vCPUs (Intel Xeon).", "Together these used 1.8 vCPU-hours."]}}